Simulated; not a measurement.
{"formula": "Y3RuPt2In2Sn", "space_group": "Amm2", "property": "magnetic moments under pressure", "method": {"name": "r²SCAN, from cells of slightly less and more volume with the shape and atoms relaxed, at 0 K", "program": "dft", "known_error": "In our tests of r²SCAN on three strongly magnetic metals, the net moment's fall with pressure was within 12% of the measured one in two of them, but three times too small in YFe₂, and in 29 crystals whose d ln m/d ln V was 1 or more, another meta-GGA found no magnetic order in half, and typically differed by a factor of two in the rest."}, "notes": ["The values leave out spin–orbit coupling.", "The remaining notes are on the crystal's structure and ground state.", "The magnetic orders were compared without spin–orbit coupling, which is strong on Ru, and can change which is lowest.", "r²SCAN can give a metal moments that are too large, or that the real one lacks, and can choose the wrong order."], "caution": "The crystal's structure or ground state is in some doubt; see the notes after the results.", "values": {"log_moment_slope_with_log_volume": 2.05, "hydrostatic_bulk_modulus_GPa": 109}, "structure": {"cell": {"a": 3.724, "b": 13.394, "c": 7.729}, "sites": [["Y", "2a", 0, 0, 0], ["Y", "4d", 0, 0.2006, 0.3965], ["Ru", "2a", 0, 0, 0.5891], ["Pt", "4e", 0.5, 0.1666, 0.0981], ["In", "4e", 0.5, 0.1309, 0.7294], ["Sn", "2b", 0.5, 0, 0.3351]], "relaxed_in": "r²SCAN", "starting_structure": "a calculated one from the Open Quantum Materials Database"}, "ground_state": {"method": "r²SCAN", "program": "dft", "energy_above_hull_meV_per_atom": 10, "magnetic_order": "antiferromagnetic", "kind_of_order_is_decided_in_this_method": false}, "notes_on_the_results": {"notes": ["With 2% less and more volume (steps of 0.02 in ln V), and the shape and atoms relaxed, in the same magnetic order, the pressure changes by +2.27 and −2.09 GPa, which is a bulk modulus of 109 GPa. Each 1% of volume changes a by 0.50%, b by 0.24% and c by 0.26%.", "The integral of the spin density's size, which is 0.07 μB per atom, changes by −4.17% when squeezed and by +4.03% when stretched, so d ln m/d ln V is 2.05.", "The remaining notes are on the crystal's structure and ground state.", "The magnetic order is undecided, since the lowest states are too close to rank with confidence."]}, "run_times": {"this_property": ["r²SCAN relaxation in a fixed cell, 7 runs (18 atoms, 224 k-points, spin-polarised): from 88 s (2 steps) to 2.9 min (4 steps) on 16 vCPUs (AMD EPYC), summing to 15 min."]}}